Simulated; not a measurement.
{"formula": "Rb2Ca2AsP", "space_group": "P4mm", "property": "spin–orbit splittings at the band edges", "method": {"name": "r²SCAN with spin–orbit coupling", "program": "dft", "known_error": "In our tests on 11 semiconductors with no atom heavier than tellurium, r²SCAN's split-off energies were typically 5% under the measured ones (in Carrier and Wei, arXiv:cond-mat/0403409), while its gaps are usually too narrow, and its spin splittings have had only one test against measurement (Sakano et al., arXiv:1205.3005)."}, "notes": ["The bands, and so the gap, were made self-consistent with spin–orbit coupling, with no atom moved.", "The remaining notes are on the crystal's structure and ground state.", "The gap in r²SCAN+rVV10 is typically 20 to 30% too narrow, by our tests."], "structure": {"cell": {"a": 5.067, "c": 7.796}, "sites": [["Rb", "1a", 0, 0, 0], ["Rb", "1b", 0.5, 0.5, 0.2514], ["Ca", "2c", 0.5, 0, 0.6313], ["As", "1a", 0, 0, 0.4397], ["P", "1b", 0.5, 0.5, 0.8087]], "relaxed_in": "r²SCAN+rVV10", "starting_structure": "a calculated one from the Open Quantum Materials Database"}, "values": {"r²SCAN_gap_without_the_coupling_eV": 2.03, "r²SCAN_gap_with_the_coupling_eV": 2.01, "valence_top_at": "M", "conduction_bottom_at": "Γ", "valence_spin_splitting_meV": 0, "valence_spin_splitting_coefficient_α_eV_Å": "under 0.05", "conduction_spin_splitting_meV": 0, "conduction_spin_splitting_coefficient_α_eV_Å": "under 0.05"}, "ground_state": {"method": "r²SCAN+rVV10", "program": "dft", "energy_above_hull_meV_per_atom": 1, "magnetic_order": "none"}, "notes_on_the_results": {"notes": ["Without the coupling, neither edge is a threefold level that lies clear of the other bands, so no split-off energy is given.", "Spins at the valence edge: the band's two branches lie within 1 meV of each other. Near M they have no splitting that is linear in k, or one with a coefficient under 0.05 eV Å. The fit gives about 0.027, which is too small to be resolved here.", "Spins at the conduction edge: the band's two branches lie within 1 meV of each other. Near Γ they have no splitting that is linear in k, or one with a coefficient under 0.05 eV Å. The fit gives about 0.013, which is too small to be resolved here."]}, "run_times": {"this_property": ["r²SCAN single point, 2 runs (6 atoms): 11 s (75 k-points) and 14 s (192 k-points) on 4 vCPUs (Intel Xeon).", "r²SCAN single point with band energies, 2 runs (6 atoms, 75 k-points): 9 s (bands at 6 k-points) and 19 s (bands at 39 k-points) on 4 vCPUs (Intel Xeon).", "r²SCAN+SOC single point with band energies (6 atoms, 75 k-points, with a search for the band edges over many further k-points): 16 s on 16 vCPUs (AMD EPYC).", "Together these used 7.8 vCPU-minutes."]}}